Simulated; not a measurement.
{"step": "Hf(CH3)2(NH3)Cp2* → Hf(CH3)2Cp2* + NH3*", "abbreviations": {"Cp": "cyclopentadienyl, C5H5"}, "face": "HfN(100)", "about": "Part of a network of reactions for the thermal atomic layer deposition of HfN on itself. The slab was cut from the crystal at rev-vdW-DF2's lattice (a = 4.529 Å), and is 6.9 Å thick, with its lowest 50% of atoms held and Hf and N outermost. In rev-vdW-DF2 it had the lowest surface energy of 6 endings with the film's own formula, of 6 low-index faces that aren't polar, each in its smallest cell. In rev-vdW-DF2's tests of this slab with Cl, CO and an adatom, a finer k-mesh than the energies' moved an energy of adsorption by up to 0.02 eV (1.1%), a wider cell (where the site was the same) by 0.01 eV (0.6%), and more held layers by 0.07 eV (3.0%), where the percentages are of those energies' mean size. Its low work function can bring the program's warning of density in the vacuum, but 7.5 Å more vacuum moved the energies of NH₃, NH₂ and Br by at most 0.001 eV (0.1% of their binding). Vibrations are taken on a rigid slab, so by the reduced mass the stretch of a bond to one of its N, other than H's, can be a quarter or more too low.", "method": "Plane-wave PAW DFT in our DFT code. rev-vdW-DF2 made the structures and vibrations, from starts that learned potentials proposed, and r²SCAN+rVV10, optB88-vdW and RPBE are single points on those structures. optB88-vdW is close kin to rev-vdW-DF2, so their agreement shows little, and RPBE has no dispersion, so it binds large fragments too weakly. A star marks what is adsorbed. Each fragment is alone in its cell on a clean face, where a film that grows is crowded and rough. Energies are electronic, with no zero-point energy unless they say so. The slab is Hf60N60, with its lowest 60 atoms held, in a cell of 1.54 nm² by 27.5 Å, with a dipole correction. Its k-mesh is 2×2 shifted for structures and 3×3 shifted for energies, which are extrapolated from a Gaussian smearing of 0.2 eV. Each energy had a search for lower electronic states. rev-vdW-DF2's also tested for a magnet, and the other methods have spin only where it found one. Wavenumbers are with the slab held still, so by the reduced mass the stretch of a bond to one of its atoms is too low, by up to about half where that atom is much the lighter. Reactants and products are each at their lowest found, and apart, from runs that aren't among those timed here. For a metal complex that any cycle doses, a whole silane, H2, O2, O3 and N2O, that is only among the forms in which it lands from the gas. Atoms count as bonded within 1.22 times the sum of their covalent radii plus 0.1 Å, and hollows of different stacking aren't told apart.", "search": "The learned potential PET-MAD began 18 scans and 40 guesses with the bonds half made, and refined the lowest, which it also tried at 24 other places. Another learned potential climbed from 32 copies of the lowest tops. A second search began from a low pose of Hf(CH3)2(NH3)Cp2* that DFT had relaxed, and DFT also tried pulling that apart. DFT tried 3 of the lowest paths, and a lower one may exist. Moves between sites and conformers are taken to be faster than the step. One calculator jumped between all these structures, which is the likely cause of any warning on its trajectory's energy.", "known_errors": ["Against 15 barriers of small molecules on Ru, Rh, Ir and NiAl, derived from measurements (three are those of functionals that match molecular beams, one of them RPBE), the mean absolute error was 0.41 eV (46% of the mean size) in rev-vdW-DF2, 0.50 (55%) in r²SCAN+rVV10, 0.35 (39%) in optB88-vdW and 0.16 (18%) in RPBE. On average rev-vdW-DF2 put the 7 from the gas 0.56 eV (77%) too low, the 5 splittings on the surface 0.29 eV (31%) too low and the 3 recombinations 0.28 eV (22%) too high. In rev-vdW-DF2, 29 differences between them of over 0.2 eV (0.87 on average) were 58% off, and 86% had the right sign. So rev-vdW-DF2 missed our pass mark (0.2 eV and 25%, with differences under 50% off and 85% right in sign). RPBE met it. Trends between faces are barely tested. No measured case had a halogen, a precursor or a large ligand, or was on Mo or a silicide.", "In all 26 whole reactions that were checked against tabulated enthalpies (of metal halides, carbonyls and RuO₄), all four methods put the way from the gaseous precursor to the film too far uphill, by a mean 1.6 to 1.9 eV a molecule (47% to 57% of the mean size). Their spread doesn't show this error, and how it's shared among the steps is unknown.", "A random 162 steps were searched again on PET-MAD alone, about three times as hard and from another seed. In rev-vdW-DF2 its top was over 0.1 eV lower (about 14% of a typical barrier) in 24, and that much higher in 11. Only 10 of the lower ones were converged saddles that lead to the products, and those were at most 0.5 eV lower.", "As a test of the program alone, VASP made r²SCAN+rVV10 single points on the same structures for 1099 steps of smaller fragments without spin. Its barriers differed from our DFT code's by a mean 0.004 eV (0.6% of their mean size), and by at most 0.03."], "outcome": "In DFT a rough band between a minimum of the reactants and one of the products showed no saddle above both, so the top is the highest minimum on it.", "top_above_the_reactants_eV": {"rev-vdW-DF2": 0.62, "r²SCAN+rVV10": 0.7, "optB88-vdW": 0.66, "RPBE": 0.23, "range": "0.47 eV, 85% of their mean size (0.08 eV without RPBE)"}, "reaction_energy_eV": {"r²SCAN+rVV10": 1.0, "optB88-vdW": 0.68, "RPBE": -0.9, "signs": "differ, but only by RPBE's"}, "rates": {"about": "By transition-state theory, at kT/h over the highest in free energy of the top and the two sides, with no tunnelling, diffusion or count of equivalent paths. Where two fragments meet, a constant is per site, and is to be multiplied by both coverages. The adsorbate's atoms vibrate harmonically on a rigid slab, with imaginary modes and those under 50 cm⁻¹ raised to that, which understates the entropy of what is loosely bound.", "°C": [200, 300, 400], "forward": {"rev-vdW-DF2_zero_point_change_to_the_top_eV": -0.1, "rev-vdW-DF2_prefactor_over_the_top_at_300_°C_per_s": "9.4e+15", "log10_rate_constant_per_s": {"rev-vdW-DF2": [5.9, 7.4, 8.5], "r²SCAN+rVV10": [1.3, 3.7, 5.3], "optB88-vdW": [4.7, 6.5, 7.7], "RPBE": [13.0, 13.1, 13.1], "range": [11.7, 9.4, 7.8], "range_without_RPBE": [4.6, 3.7, 3.2]}}, "backward": {"rev-vdW-DF2_zero_point_change_to_the_top_eV": -0.34, "rev-vdW-DF2_prefactor_over_the_top_at_300_°C_per_s": "2.6e+14", "log10_rate_constant_per_s": {"rev-vdW-DF2": [13.0, 13.1, 13.1], "r²SCAN+rVV10": [13.0, 13.1, 13.1], "optB88-vdW": [13.0, 13.1, 13.1], "RPBE": [4.3, 5.7, 6.7], "range": [8.7, 7.4, 6.4], "range_without_RPBE": [0.0, 0.0, 0.0]}}}, "in_rev-vdW-DF2": {"apart": {"Hf(CH3)2(NH3)Cp2*": "Hf to 4 Hf and 1 N; C to 1 Hf (×8); H to 1 Hf (×2)", "Hf(CH3)2Cp2*": "C to 1 Hf (×2)", "NH3*": "N to 1 Hf"}, "along_the_path": {"before": {"eV_against_the_top_on_the_structures_mesh": -0.63, "parting_Hf1–N30_Å": 2.55, "bonded": "Hf to 4 Hf and 1 N; C to 1 Hf (×8); H to 1 Hf (×2)"}, "top": {"eV_against_the_top_on_the_structures_mesh": 0.0, "parting_Hf1–N30_Å": 6.38, "bonded": "Hf to 4 Hf and 1 N; C to 1 Hf (×8); H to 1 Hf (×2)"}, "after": {"eV_against_the_top_on_the_structures_mesh": 0.0, "parting_Hf1–N30_Å": 6.38, "bonded": "Hf to 4 Hf and 1 N; C to 1 Hf (×8); H to 1 Hf (×2)"}}, "at_the_top": {"bonds_to_the_slab_Å": {"Hf1–N(s)": [2.08], "Hf1–Hf(s)": [3.06, 3.06, 3.07, 3.07], "C2–Hf(s)": [2.53], "H3–Hf(s)": [2.33], "C6–Hf(s)": [2.54], "H8–Hf(s)": [2.33], "C14–Hf(s)": [2.85], "C16–Hf(s)": [2.35], "C18–Hf(s)": [2.85], "C20–Hf(s)": [2.35], "C22–Hf(s)": [2.85], "C28–Hf(s)": [2.85]}, "own_bonds_Å": {"Hf1–C2": 2.36, "Hf1–C6": 2.36, "C10–C12": 1.41, "C12–C14": 1.42, "Hf1–C16": 2.56, "C14–C16": 1.5, "Hf1–H17": 2.19, "C16–H17": 1.17, "C10–C18": 1.42, "C16–C18": 1.5, "Hf1–C20": 2.56, "Hf1–H21": 2.19, "C20–H21": 1.17, "C20–C22": 1.5, "C22–C24": 1.42, "C24–C26": 1.41, "C20–C28": 1.5, "C26–C28": 1.42}, "bader_charge_e": -1.82, "bader_charges_e": {"Hf1": 1.75, "C2": -0.61, "C6": -0.61, "C10": -0.12, "C12": -0.12, "C14": -0.2, "C16": -0.44, "C18": -0.2, "C20": -0.44, "C22": -0.2, "C24": -0.12, "C26": -0.12, "C28": -0.2, "N30": -1.0}, "work_function_eV": {"clean": 2.87, "with_it": 2.82}, "d_band_centre_of_the_bonded_atoms_when_clean_eV": 1.44, "largest_move_of_a_slab_atom_Å": 0.2, "wavenumbers_cm-1": "41i 25i 17i 12i 30 41 73 78 80 98 103 127 136 150 170 173 180 185 186 189 194 217 219 260 262 286 292 365 382 458 465 492 506 563 567 592 614 650 676 678 682 719 722 781 783 784 791 813 828 892 905 918 920 1011 1023 1024 1028 1039 1050 1053 1086 1112 1114 1116 1195 1198 1227 1233 1337 1337 1357 1359 1374 1376 1379 1380 1390 1391 1618 1619 2216 2224 2811 2813 2903 2907 2946 2947 3068 3069 3070 3071 3091 3097 3107 3113 3367 3489 3490", "structure_Å": "Hf1 0.00 0.00 2.02; C2 -1.98 1.18 2.54; H3 -2.83 1.74 2.09; H4 -1.52 1.93 3.21; H5 -2.48 0.44 3.18; C6 1.97 -1.19 2.54; H7 2.43 -0.44 3.21; H8 2.87 -1.68 2.09; H9 1.55 -1.98 3.18; C10 -1.86 -4.48 2.65; H11 -1.75 -5.54 2.88; C12 -3.07 -3.75 2.65; H13 -4.06 -4.15 2.88; C14 -2.79 -2.39 2.39; H15 -3.48 -1.57 2.58; C16 -1.31 -2.17 2.36; H17 -0.93 -1.54 3.27; C18 -0.80 -3.58 2.39; H19 0.26 -3.81 2.59; C20 1.30 2.17 2.36; H21 0.92 1.54 3.27; C22 2.78 2.38 2.39; H23 3.48 1.56 2.59; C24 3.07 3.75 2.65; H25 4.06 4.15 2.89; C26 1.86 4.47 2.65; H27 1.75 5.53 2.89; C28 0.79 3.58 2.39; H29 -0.26 3.80 2.58; N30 0.04 -0.06 8.39; H31 0.37 -0.94 8.77; H32 0.63 0.68 8.80; H33 -0.90 0.09 8.77; Hf(s) 1.97 -1.18 0.00; Hf(s) -1.20 -2.00 0.02; Hf(s) -1.97 1.18 0.00; Hf(s) 1.20 2.00 0.02; N(s) 0.00 0.00 -0.06; Hf(s) -4.23 -2.73 -0.04; Hf(s) -0.42 -5.01 -0.04; Hf(s) 4.23 2.73 -0.04; Hf(s) 0.42 5.01 -0.04"}}, "notes": ["Hf(CH3)2Cp2* is taken as it lands from the gas, with no full bond from its Hf to the slab. A form with one may be much lower, and may be the one in which it lands on another face.", "Whatever has over nine atoms other than H is in a wider cell than the rest. Each energy is taken against its own cell's clean slab.", "Another path has a saddle in rev-vdW-DF2, at +1.06 eV from this top.", "In r²SCAN+rVV10 the top lies below the reactants or the products, so the barrier is only the rise to the higher of those."], "doubts": ["Some of these results are doubtful; see the notes after them."], "notes_on_the_results": {"doubts": ["Hf(CH3)2(NH3)Cp2* has a ring that lies on the slab, and holds its Hf by only one carbon, so it's well on the way to splitting."]}, "run_times": ["a search for a fragment's poses with the learned potential PET-MAD (153 atoms): 1,549 s on 16 vCPUs (AMD EPYC).", "a search for a step's saddles with the learned potential PET-MAD, 2 runs (153 atoms): 2,456 to 2,796 s each on 16 vCPUs (Intel Xeon).", "rev-vdW-DF2 search for a saddle and its ends in our DFT code, with the learned potential PET-MAD choosing the steps, 3 runs (153 atoms): 2,272 to 12,334 s each on 16 vCPUs (AMD EPYC, Intel Xeon).", "rev-vdW-DF2 relaxation of a slab in our DFT code (120 atoms): 125 s on 16 vCPUs (AMD EPYC).", "a run of our DFT code that needed more memory, 2 runs (120 to 153 atoms): 345 to 365 s each on 16 vCPUs (AMD EPYC, Intel Xeon).", "rev-vdW-DF2 single point on a slab in our DFT code, with a search for lower electronic states, 2 runs (120 to 153 atoms): 655 to 1,102 s each on 32 vCPUs (AMD EPYC, Intel Xeon).", "r²SCAN+rVV10 single point on a slab in our DFT code, with a search for lower electronic states, 2 runs (120 to 153 atoms): 702 to 994 s each on 16 vCPUs (AMD EPYC, Intel Xeon).", "optB88-vdW single point on a slab in our DFT code, with a search for lower electronic states, 2 runs (120 to 153 atoms): 323 to 559 s each on 16 vCPUs (Intel Xeon).", "RPBE single point on a slab in our DFT code, with a search for lower electronic states, 2 runs (120 to 153 atoms): 173 to 226 s each on 16 vCPUs (AMD EPYC, Intel Xeon).", "rev-vdW-DF2 single point on a slab in our DFT code, with a search for lower electronic states (120 atoms): 122 s on 16 vCPUs (AMD EPYC).", "searches for saddles and their ends with a learned potential, and not DFT (153 atoms): 29 s on one shared H100.", "rev-vdW-DF2 force constants of an adsorbate by finite differences in our DFT code, 6 runs (153 atoms): 1,370 to 5,083 s each on 16 vCPUs (AMD EPYC, Intel Xeon)."]}